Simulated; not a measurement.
{"formula": "LaPt4GaAl2", "space_group": "R-3m", "property": "electric field gradients and quadrupole couplings", "method": {"name": "r²SCAN", "program": "dft", "known_error": "These runs use's own PAW data, which differ from the ground state's."}, "notes": ["The gradients are for atoms at rest. Vzz is the tensor's principal value of largest size. A coupling is the size of eQVzz/h, for the isotope's tabulated quadrupole moment Q (Stone, IAEA, INDC(NDS)-0833, 2021). A site's number counts its element's sites in the structure's order.", "Spin–orbit coupling is left out, which can move the gradients at and beside Pt. In our tests it moved some heavy elements' by next to nothing, and Bi's in Bi₂Se₃ by over half."], "caution": "Some of these results are doubtful; see the notes after them.", "structure": {"cell": {"a": 4.271, "c": 27.078}, "sites": [["La", "3a", 0, 0, 0], ["Pt", "6c", 0, 0, 0.1365], ["Pt", "6c", 0, 0, 0.4065], ["Ga", "3b", 0, 0, 0.5], ["Al", "6c", 0, 0, 0.2388]], "relaxed_in": "r²SCAN", "starting_structure": "a calculated one from the Alexandria database"}, "values": {"sites": {"La": {"Vzz_1e21_V_per_m2": -4.15, "asymmetry": 0.0, "isotope": "139La", "quadrupole_coupling_size_MHz": 20.7, "highest_NQR_line_MHz": 4.43}, "Pt1": {"Vzz_1e21_V_per_m2": 0.8, "asymmetry": 0.0, "Vzz_axis": "along c (towards a neighbouring Al)"}, "Pt2": {"Vzz_1e21_V_per_m2": -2.37, "asymmetry": 0.0, "Vzz_axis": "along c (towards a neighbouring Ga)"}, "Ga": {"Vzz_1e21_V_per_m2": 0.73, "asymmetry": 0.0, "isotope": "69Ga", "quadrupole_coupling_size_MHz": 3.02, "highest_NQR_line_MHz": 1.51}, "Al": {"Vzz_1e21_V_per_m2": 2.5, "asymmetry": 0.0, "isotope": "27Al", "quadrupole_coupling_size_MHz": 8.85, "highest_NQR_line_MHz": 2.65}}}, "ground_state": {"method": "r²SCAN", "program": "dft", "energy_above_hull_meV_per_atom": 69, "magnetic_order": "none"}, "notes_on_the_results": {"notes": ["At Pt2, a coarser mesh of k-points changes the gradient by 6%.", "By Löwdin's projections in the DFT code, Pt1's d orbitals hold 9.05 electrons, and dxy + dx²−y² − (dxz + dyz)/2 − dz² is −0.03, with z along the axis of Vzz; Pt2's d orbitals hold 9.02 electrons, and dxy + dx²−y² − (dxz + dyz)/2 − dz² is −0.07, with z along the axis of Vzz. These counts move charge from anions to cations, so they compare only between sites with like neighbours, and to about 0.03 electron. A positive imbalance makes Vzz more positive, but uneven p orbitals, which aren't counted, often outweigh it.", "The gradient at Pt1 and Pt2 is what is left of large parts that cancel.", "At La, Ga and Al, a coarser mesh of k-points may change the gradient by up to a quarter, or by 0.04 × 10²¹ V/m² where it is small.", "We haven't compared a gradient at Pt1 and Pt2 with measurement, so the known error doesn't cover it."]}, "run_times": {"this_property": ["r²SCAN single point with electric field gradients (8 atoms, 3,200 k-points): 86 s on 4 vCPUs (Intel Xeon).", "r²SCAN single point with electric field gradients on a coarser k-mesh as a check (8 atoms, 1,350 k-points): 27 s on 4 vCPUs (Intel Xeon).", "r²SCAN single point (8 atoms, 722 k-points): 31 s on 4 vCPUs (AMD EPYC).", "Together these used 9.6 vCPU-minutes."]}}